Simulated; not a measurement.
{"material": "Tl(0001) on V-ended SrVO₃(001) (cubic perovskite structure)", "family": "metal films on metallic oxides", "design": {"metal": "Tl(0001)", "substrate": "SrVO3(001):V"}, "interface": "Tl(0001) on V-ended SrVO₃(001) (cubic perovskite structure)", "metal_structure": "hcp", "model": "A clean film on a clean face, at 0 K. It is strained to a common cell with at least six of its atoms to a layer, and never to a smaller one or a multiple of that, even where the two lattices match, so it usually meets the face at many different sites. The work of adhesion is the work to part them, or twice the metal's surface energy if that is less. The contact angle follows from it by the Young–Dupré equation.", "method": "r²SCAN+rVV10 with PAW at 450 eV, in the DFT code. The learned potential PET-MAD searched for the face's reconstruction and the film's placing, and DFT relaxed the lowest that it found, with the ceramic's lower half held and the film's outer layers rigid. There is no dipole correction. Each material's crystal and surface energy, and an insulator's band edges, were calculated once beforehand, and aren't among this design's timed runs.", "check_against_measurements": {"summary": "No measurement of wetting was found for these crystals, so the values are unchecked. On insulating oxides and halides, the same method's changes were 0.73 J/m² off, against 0.84 for predicting none.", "properties": {}}, "warnings": ["This face's ending names its highest atoms, or an ionic crystal's highest cation, which needn't make up its whole outer plane."], "caution": "Some of these results are doubtful; see the notes after them.", "work_of_adhesion_J_per_m2": 0.76, "work_to_part_J_per_m2": 0.76, "work_to_part_before_sides_relax_J_per_m2": 0.8, "work_to_part_by_PET_MAD_J_per_m2": 0.36, "given_back_as_sides_relax_J_per_m2": {"film": 0.02, "ceramic": 0.02}, "contact_angle_degrees": 52, "metal_surface_energy_J_per_m2": 0.47, "ceramic_surface_energy_mean_of_both_faces_J_per_m2": 1.51, "first_layer_above_highest_ceramic_atom_angstrom": 2.63, "first_layer_to_nearest_ceramic_atom": {"Tl–Sr": {"least_angstrom": 4.3, "mean_angstrom": 4.77, "film_atoms": 15, "film_atoms_near_the_least": 5, "near_means_within_angstrom": 0.35}, "Tl–O": {"least_angstrom": 2.69, "mean_angstrom": 2.87, "film_atoms": 15, "film_atoms_near_the_least": 12, "near_means_within_angstrom": 0.35}, "Tl–V": {"least_angstrom": 3.02, "mean_angstrom": 3.2, "film_atoms": 15, "film_atoms_near_the_least": 12, "near_means_within_angstrom": 0.35}}, "in_the_top_angstrom_of_a_cell_of_the_bare_face": "2 O and 1 V", "area_angstrom2": 145.8, "film_principal_strains": [-0.0213, -0.0582], "angle_as_laid_between_film_shortest_in_plane_bond_and_face_shortest_repeat_degrees": 4.4, "k_mesh": [2, 2, 1], "crystals": ["SrVO₃ is indexed in Pm-3m, with a = 3.818 Å, as DFT relaxed it. It started from the Crystallography Open Database's entry 1512117, which PET-MAD relaxed first."], "structure_relaxed_by_PET_MAD": {"cell_angstrom": [[3.818, 11.453, 0.0], [-11.453, 3.818, 0.0], [0.0, 0.0, 32.188]], "elements": ["Sr", "Sr", "Sr", "Sr", "Sr", "Sr", "Sr", "Sr", "Sr", "Sr", "O", "O", "O", "O", "O", "O", "O", "O", "O", "O", "V", "V", "V", "V", "V", "V", "V", "V", "V", "V", "O", "O", "O", "O", "O", "O", "O", "O", "O", "O", "O", "O", "O", "O", "O", "O", "O", "O", "O", "O", "Sr", "Sr", "Sr", "Sr", "Sr", "Sr", "Sr", "Sr", "Sr", "Sr", "O", "O", "O", "O", "O", "O", "O", "O", "O", "O", "V", "V", "V", "V", "V", "V", "V", "V", "V", "V", "O", "O", "O", "O", "O", "O", "O", "O", "O", "O", "O", "O", "O", "O", "O", "O", "O", "O", "O", "O", "Sr", "Sr", "Sr", "Sr", "Sr", "Sr", "Sr", "Sr", "Sr", "Sr", "O", "O", "O", "O", "O", "O", "O", "O", "O", "O", "V", "V", "V", "V", "V", "V", "V", "V", "V", "V", "O", "O", "O", "O", "O", "O", "O", "O", "O", "O", "O", "O", "O", "O", "O", "O", "O", "O", "O", "O", "Tl", "Tl", "Tl", "Tl", "Tl", "Tl", "Tl", "Tl", "Tl", "Tl", "Tl", "Tl", "Tl", "Tl", "Tl", "Tl", "Tl", "Tl", "Tl", "Tl", "Tl", "Tl", "Tl", "Tl", "Tl", "Tl", "Tl", "Tl", "Tl", "Tl", "Tl", "Tl", "Tl", "Tl", "Tl", "Tl", "Tl", "Tl", "Tl", "Tl", "Tl", "Tl", "Tl", "Tl", "Tl", "Tl", "Tl", "Tl", "Tl", "Tl", "Tl", "Tl", "Tl", "Tl", "Tl", "Tl", "Tl", "Tl", "Tl", "Tl"], "positions_angstrom": [[-7.636, 3.818, 5.658], [-7.636, 7.636, 5.658], [-7.636, 11.454, 5.658], [-3.818, 3.818, 5.658], [-3.818, 7.636, 5.658], [-3.818, 11.454, 5.658], [0.0, 0.0, 5.658], [0.0, 3.818, 5.658], [0.0, 7.636, 5.658], [0.0, 11.454, 5.658], [-5.726, 5.727, 5.5], [-5.726, 9.545, 5.5], [-5.726, 13.363, 5.5], [-1.909, 5.727, 5.5], [-1.909, 9.545, 5.5], [-5.726, 1.909, 5.5], [-9.544, 5.727, 5.5], [-9.544, 9.545, 5.5], [1.909, 9.545, 5.5], [-1.909, 1.909, 5.5], [-5.726, 5.727, 7.398], [-5.726, 9.545, 7.398], [-5.726, 13.363, 7.398], [-1.908, 5.727, 7.398], [-1.908, 9.545, 7.398], [-5.726, 1.909, 7.398], [-9.544, 5.727, 7.398], [-9.544, 9.545, 7.398], [1.909, 9.545, 7.398], [-1.908, 1.909, 7.398], [-7.636, 5.727, 7.411], [-7.636, 9.545, 7.411], [-7.636, 13.363, 7.411], [-3.818, 5.727, 7.411], [-3.818, 9.545, 7.411], [-3.818, 13.363, 7.411], [0.0, 1.909, 7.411], [0.0, 5.727, 7.411], [0.0, 9.545, 7.411], [-3.818, 1.909, 7.411], [-5.726, 3.818, 7.411], [-5.726, 7.636, 7.411], [-5.726, 11.454, 7.411], [-1.908, 3.818, 7.411], [-1.908, 7.636, 7.411], [-1.908, 11.454, 7.411], [-9.544, 3.818, 7.411], [-9.544, 7.636, 7.411], [1.909, 7.636, 7.411], [1.909, 11.454, 7.411], [-7.636, 3.818, 9.326], [-7.636, 7.636, 9.326], [-7.636, 11.454, 9.326], [-3.818, 3.818, 9.326], [-3.818, 7.636, 9.326], [-3.818, 11.454, 9.326], [0.0, 0.0, 9.326], [0.0, 3.818, 9.326], [0.0, 7.636, 9.326], [-0.0, 11.454, 9.326], [-5.727, 5.727, 9.326], [-5.727, 9.545, 9.326], [-5.727, 13.362, 9.326], [-1.909, 5.727, 9.326], [-1.909, 9.545, 9.326], [-5.727, 1.909, 9.326], [-9.545, 5.727, 9.326], [1.909, 5.727, 9.326], [1.909, 9.545, 9.326], [-1.909, 1.909, 9.326], [-5.727, 5.725, 11.241], [-5.725, 9.545, 11.239], [-5.728, 13.364, 11.238], [-1.91, 5.727, 11.237], [-1.908, 9.542, 11.238], [-5.726, 1.905, 11.243], [-9.549, 5.729, 11.237], [1.906, 5.73, 11.237], [1.908, 9.548, 11.238], [-1.911, 1.911, 11.24], [-7.636, 5.728, 11.244], [-7.636, 9.546, 11.245], [-7.636, 13.364, 11.247], [-3.818, 5.727, 11.251], [-3.817, 9.546, 11.251], [-3.818, 13.363, 11.248], [-0.001, 1.91, 11.249], [-0.0, 5.729, 11.25], [0.001, 9.546, 11.253], [-3.818, 1.908, 11.252], [-5.725, 3.817, 11.252], [-5.726, 7.636, 11.248], [-5.725, 11.454, 11.248], [-1.91, 3.82, 11.251], [-1.908, 7.637, 11.247], [-1.908, 11.452, 11.252], [-9.545, 3.819, 11.249], [-9.546, 7.637, 11.245], [1.908, 7.638, 11.25], [1.908, 11.456, 11.253], [-7.632, 3.829, 13.192], [-7.636, 7.64, 13.185], [-7.639, 11.458, 13.191], [-3.825, 3.824, 13.204], [-3.824, 7.644, 13.201], [-3.819, 11.468, 13.202], [-11.458, 3.817, 13.207], [-0.013, 3.814, 13.208], [-0.021, 7.634, 13.209], [-0.018, 11.453, 13.214], [-5.737, 5.719, 13.17], [-5.73, 9.539, 13.168], [-5.727, 13.358, 13.168], [-1.905, 5.735, 13.176], [-1.9, 9.529, 13.183], [-5.729, 1.89, 13.178], [-9.544, 5.733, 13.166], [-9.536, 9.545, 13.165], [1.926, 9.554, 13.176], [-1.904, 1.926, 13.179], [-5.735, 5.796, 15.003], [-5.763, 9.588, 14.994], [-5.73, 13.387, 14.989], [-1.945, 5.726, 14.997], [-1.984, 9.585, 15.003], [-1.928, 13.441, 15.01], [-9.536, 5.728, 14.986], [-9.566, 9.516, 14.982], [1.873, 9.489, 14.992], [-1.932, 1.868, 14.997], [-7.643, 5.733, 15.091], [-7.62, 9.551, 15.092], [-7.606, 13.374, 15.109], [-3.834, 5.735, 15.076], [-3.818, 9.535, 15.08], [-3.823, 13.357, 15.089], [0.019, 1.925, 15.1], [0.035, 5.729, 15.096], [0.058, 9.535, 15.116], [-3.816, 1.913, 15.095], [-5.737, 3.786, 15.096], [-5.738, 7.617, 15.094], [-5.721, 11.436, 15.092], [-1.92, 3.858, 15.12], [-1.912, 7.624, 15.127], [-1.907, 11.395, 15.118], [-9.528, 3.822, 15.081], [-9.525, 7.65, 15.087], [1.932, 7.647, 15.083], [1.912, 11.495, 15.105], [-5.207, 11.868, 17.937], [-5.479, 8.556, 18.042], [-1.91, 16.702, 18.102], [-2.156, 13.421, 18.135], [-7.96, 13.742, 17.917], [-8.26, 10.443, 17.922], [-8.528, 7.131, 17.897], [-4.944, 15.229, 17.873], [-10.788, 15.524, 17.835], [-11.093, 12.24, 17.903], [-11.344, 8.945, 17.919], [-7.722, 17.068, 17.923], [-2.43, 10.178, 18.182], [-14.14, 10.745, 17.918], [-10.535, 18.864, 17.793], [-3.815, 13.025, 21.04], [-4.085, 9.709, 21.072], [-4.312, 6.392, 21.01], [-0.739, 14.535, 20.996], [-6.606, 14.782, 21.023], [-6.875, 11.483, 21.022], [-7.129, 8.177, 21.02], [-3.555, 16.33, 21.027], [-9.409, 16.545, 21.002], [-9.674, 13.242, 21.014], [-9.93, 9.941, 21.031], [-6.356, 18.087, 21.03], [-12.453, 15.046, 21.043], [-12.733, 11.719, 21.023], [-12.982, 8.402, 21.013], [-4.98, 11.531, 23.93], [-5.234, 8.222, 23.93], [-1.671, 16.366, 23.93], [-1.926, 13.058, 23.93], [-7.78, 13.312, 23.93], [-8.034, 10.004, 23.93], [-8.288, 6.695, 23.93], [-4.725, 14.839, 23.93], [-10.579, 15.094, 23.93], [-10.834, 11.785, 23.93], [-11.088, 8.476, 23.93], [-7.525, 16.621, 23.93], [-2.18, 9.749, 23.93], [-13.888, 10.258, 23.93], [-10.325, 18.403, 23.93], [-3.877, 13.143, 26.688], [-4.131, 9.834, 26.688], [-4.386, 6.525, 26.688], [-0.822, 14.67, 26.688], [-6.677, 14.924, 26.688], [-6.931, 11.616, 26.688], [-7.186, 8.307, 26.688], [-3.622, 16.451, 26.688], [-9.476, 16.706, 26.688], [-9.731, 13.397, 26.688], [-9.985, 10.088, 26.688], [-6.422, 18.233, 26.688], [-12.531, 15.179, 26.688], [-12.785, 11.87, 26.688], [-13.04, 8.561, 26.688]]}, "structure_relaxed_by_DFT": {"cell_angstrom": [[3.818, 11.453, 0.0], [-11.453, 3.818, 0.0], [0.0, 0.0, 32.188]], "elements": ["Sr", "Sr", "Sr", "Sr", "Sr", "Sr", "Sr", "Sr", "Sr", "Sr", "O", "O", "O", "O", "O", "O", "O", "O", "O", "O", "V", "V", "V", "V", "V", "V", "V", "V", "V", "V", "O", "O", "O", "O", "O", "O", "O", "O", "O", "O", "O", "O", "O", "O", "O", "O", "O", "O", "O", "O", "Sr", "Sr", "Sr", "Sr", "Sr", "Sr", "Sr", "Sr", "Sr", "Sr", "O", "O", "O", "O", "O", "O", "O", "O", "O", "O", "V", "V", "V", "V", "V", "V", "V", "V", "V", "V", "O", "O", "O", "O", "O", "O", "O", "O", "O", "O", "O", "O", "O", "O", "O", "O", "O", "O", "O", "O", "Sr", "Sr", "Sr", "Sr", "Sr", "Sr", "Sr", "Sr", "Sr", "Sr", "O", "O", "O", "O", "O", "O", "O", "O", "O", "O", "V", "V", "V", "V", "V", "V", "V", "V", "V", "V", "O", "O", "O", "O", "O", "O", "O", "O", "O", "O", "O", "O", "O", "O", "O", "O", "O", "O", "O", "O", "Tl", "Tl", "Tl", "Tl", "Tl", "Tl", "Tl", "Tl", "Tl", "Tl", "Tl", "Tl", "Tl", "Tl", "Tl", "Tl", "Tl", "Tl", "Tl", "Tl", "Tl", "Tl", "Tl", "Tl", "Tl", "Tl", "Tl", "Tl", "Tl", "Tl", "Tl", "Tl", "Tl", "Tl", "Tl", "Tl", "Tl", "Tl", "Tl", "Tl", "Tl", "Tl", "Tl", "Tl", "Tl", "Tl", "Tl", "Tl", "Tl", "Tl", "Tl", "Tl", "Tl", "Tl", "Tl", "Tl", "Tl", "Tl", "Tl", "Tl"], "positions_angstrom": [[-7.636, 3.818, 5.658], [-7.636, 7.636, 5.658], [-7.636, 11.454, 5.658], [-3.818, 3.818, 5.658], [-3.818, 7.636, 5.658], [-3.818, 11.454, 5.658], [0.0, 0.0, 5.658], [0.0, 3.818, 5.658], [0.0, 7.636, 5.658], [0.0, 11.454, 5.658], [-5.726, 5.727, 5.5], [-5.726, 9.545, 5.5], [-5.726, 13.363, 5.5], [-1.909, 5.727, 5.5], [-1.909, 9.545, 5.5], [-5.726, 1.909, 5.5], [-9.544, 5.727, 5.5], [-9.544, 9.545, 5.5], [1.909, 9.545, 5.5], [-1.909, 1.909, 5.5], [-5.726, 5.727, 7.398], [-5.726, 9.545, 7.398], [-5.726, 13.363, 7.398], [-1.908, 5.727, 7.398], [-1.908, 9.545, 7.398], [-5.726, 1.909, 7.398], [-9.544, 5.727, 7.398], [-9.544, 9.545, 7.398], [1.909, 9.545, 7.398], [-1.908, 1.909, 7.398], [-7.636, 5.727, 7.411], [-7.636, 9.545, 7.411], [-7.636, 13.363, 7.411], [-3.818, 5.727, 7.411], [-3.818, 9.545, 7.411], [-3.818, 13.363, 7.411], [0.0, 1.909, 7.411], [0.0, 5.727, 7.411], [0.0, 9.545, 7.411], [-3.818, 1.909, 7.411], [-5.726, 3.818, 7.411], [-5.726, 7.636, 7.411], [-5.726, 11.454, 7.411], [-1.908, 3.818, 7.411], [-1.908, 7.636, 7.411], [-1.908, 11.454, 7.411], [-9.544, 3.818, 7.411], [-9.544, 7.636, 7.411], [1.909, 7.636, 7.411], [1.909, 11.454, 7.411], [-7.636, 3.818, 9.326], [-7.636, 7.636, 9.326], [-7.636, 11.454, 9.326], [-3.818, 3.818, 9.326], [-3.818, 7.636, 9.326], [-3.818, 11.454, 9.326], [0.0, 0.0, 9.326], [0.0, 3.818, 9.326], [0.0, 7.636, 9.326], [0.0, 11.454, 9.326], [-5.727, 5.727, 9.326], [-5.727, 9.545, 9.326], [-5.727, 13.362, 9.326], [-1.909, 5.727, 9.326], [-1.909, 9.545, 9.326], [-5.727, 1.909, 9.326], [-9.545, 5.727, 9.326], [1.909, 5.727, 9.326], [1.909, 9.545, 9.326], [-1.909, 1.909, 9.326], [-5.725, 5.723, 11.229], [-5.725, 9.542, 11.232], [-5.726, 13.362, 11.234], [-1.909, 5.73, 11.23], [-1.909, 9.544, 11.228], [-5.726, 1.905, 11.228], [-9.545, 5.728, 11.231], [1.908, 5.73, 11.23], [1.909, 9.548, 11.228], [-1.909, 1.912, 11.229], [-7.635, 5.727, 11.241], [-7.635, 9.545, 11.245], [-7.635, 13.363, 11.245], [-3.818, 5.727, 11.244], [-3.817, 9.544, 11.245], [-3.818, 13.361, 11.242], [0.0, 1.91, 11.244], [-0.001, 5.73, 11.245], [-0.0, 9.545, 11.246], [-3.818, 1.908, 11.244], [-5.726, 3.814, 11.243], [-5.726, 7.633, 11.245], [-5.727, 11.452, 11.246], [-1.908, 3.822, 11.245], [-1.909, 7.637, 11.244], [-1.909, 11.45, 11.242], [-9.545, 3.819, 11.246], [-9.546, 7.638, 11.243], [1.909, 7.638, 11.245], [1.91, 11.456, 11.246], [-7.625, 3.822, 13.19], [-7.634, 7.636, 13.185], [-7.634, 11.451, 13.188], [-3.823, 3.826, 13.2], [-3.816, 7.644, 13.202], [-3.808, 11.461, 13.196], [-11.453, 3.814, 13.192], [-0.008, 3.821, 13.195], [-0.01, 7.64, 13.201], [-0.008, 11.453, 13.2], [-5.73, 5.706, 13.151], [-5.726, 9.535, 13.155], [-5.727, 13.36, 13.154], [-1.906, 5.738, 13.161], [-1.904, 9.541, 13.166], [-5.732, 1.887, 13.154], [-9.539, 5.735, 13.151], [-9.545, 9.552, 13.156], [1.913, 9.556, 13.156], [-1.906, 1.926, 13.153], [-5.738, 5.774, 14.981], [-5.737, 9.578, 14.983], [-5.701, 13.372, 14.982], [-1.93, 5.74, 14.985], [-1.935, 9.575, 14.992], [-1.903, 13.402, 14.982], [-9.549, 5.713, 14.974], [-9.56, 9.511, 14.976], [1.925, 9.505, 14.973], [-1.913, 1.899, 14.969], [-7.622, 5.726, 15.074], [-7.626, 9.549, 15.077], [-7.633, 13.369, 15.081], [-3.823, 5.731, 15.068], [-3.816, 9.545, 15.075], [-3.826, 13.358, 15.073], [0.018, 1.918, 15.074], [0.01, 5.723, 15.096], [0.023, 9.547, 15.101], [-3.826, 1.908, 15.07], [-5.728, 3.782, 15.067], [-5.731, 7.618, 15.062], [-5.725, 11.442, 15.073], [-1.915, 3.829, 15.08], [-1.901, 7.636, 15.096], [-1.902, 11.436, 15.086], [-9.535, 3.826, 15.066], [-9.532, 7.648, 15.067], [1.913, 7.642, 15.068], [1.913, 11.485, 15.072], [-5.147, 11.666, 17.687], [-5.411, 8.264, 17.738], [-1.885, 16.384, 17.881], [-2.202, 13.141, 18.036], [-7.908, 13.577, 17.777], [-8.135, 10.262, 17.705], [-8.444, 6.95, 17.623], [-4.912, 15.055, 17.634], [-10.855, 15.248, 17.455], [-11.083, 11.91, 17.489], [-11.295, 8.659, 17.767], [-7.701, 16.858, 17.779], [-2.457, 9.882, 18.038], [-14.146, 10.441, 17.837], [-10.564, 18.608, 17.56], [-3.92, 13.064, 20.773], [-4.186, 9.748, 20.785], [-4.415, 6.452, 20.732], [-0.815, 14.615, 20.716], [-6.693, 14.856, 20.748], [-6.946, 11.548, 20.695], [-7.212, 8.223, 20.644], [-3.661, 16.365, 20.684], [-9.502, 16.61, 20.645], [-9.771, 13.314, 20.632], [-9.99, 10.034, 20.705], [-6.431, 18.176, 20.743], [-12.525, 15.109, 20.728], [-12.793, 11.774, 20.708], [-13.065, 8.469, 20.699], [-5.016, 11.624, 23.526], [-5.27, 8.316, 23.526], [-1.707, 16.46, 23.526], [-1.962, 13.152, 23.526], [-7.816, 13.406, 23.526], [-8.07, 10.097, 23.526], [-8.324, 6.788, 23.526], [-4.761, 14.933, 23.526], [-10.615, 15.188, 23.526], [-10.87, 11.879, 23.526], [-11.124, 8.57, 23.526], [-7.561, 16.715, 23.526], [-2.216, 9.843, 23.526], [-13.924, 10.352, 23.526], [-10.361, 18.496, 23.526], [-3.913, 13.236, 26.284], [-4.167, 9.928, 26.284], [-4.422, 6.619, 26.284], [-0.858, 14.764, 26.284], [-6.713, 15.018, 26.284], [-6.967, 11.709, 26.284], [-7.222, 8.4, 26.284], [-3.658, 16.545, 26.284], [-9.512, 16.8, 26.284], [-9.767, 13.491, 26.284], [-10.021, 10.182, 26.284], [-6.458, 18.327, 26.284], [-12.567, 15.273, 26.284], [-12.821, 11.964, 26.284], [-13.076, 8.655, 26.284]]}, "notes_on_the_results": {"known_limit": "The work to part is the strained film's, while the metal's surface energy is the unstrained one. The contact angle, the cap on the work of adhesion and any interface energy therefore mix the two, and may be biased where the strain changes the film's area by over 5%, as it does in this cell. The size of that bias wasn't calculated. There is no Hubbard U, and no spin unless the metal is a magnet, so the oxide's metal ions at the cut face may be poorly described. "}, "run_times": ["search of a film's placings with PET-MAD (210 atoms): 151 s on 16 vCPUs (Intel Xeon).", "r²SCAN+rVV10 relaxation of a slab, 5 runs (60 to 210 atoms): 96 to 1,921 s each on 16 vCPUs (AMD EPYC, Intel Xeon)."]}